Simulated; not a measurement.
{"formula": "CuAl", "space_group": "P4/mmm", "property": "Bader charges", "method": {"name": "r²SCAN, with Bader's analysis of the density", "program": "our DFT code", "known_error": "In our tests on over 100 crystals, our DFT code's and VASP's mean charges of an element differed by 0.01 e in the median, and by about 0.3 e at most, in perchlorates, where our DFT code's match a calculation with all the electrons."}, "notes": ["A Bader charge is not an oxidation state: in a salt it's usually smaller, and in an alloy it also counts how the atoms share the space.", "Our own script averages the atoms' charges, and gives any maximum of the density on a bond between two like atoms of a non-metal or metalloid to those atoms.", "Electrons between the atoms, as in an electride, count as an atom's unless the density has a maximum there."], "caution": "The crystal's structure or ground state is in some doubt; see the notes after the results.", "structure": {"cell": {"a": 2.875, "c": 3.136}, "sites": [["Cu", "1a", 0, 0, 0], ["Al", "1d", 0.5, 0.5, 0.5]], "relaxed_in": "r²SCAN", "starting_structure": "a calculated one from the Alexandria database"}, "values": {"mean_charges_e": {"Cu": -1.46, "Al": 1.46}, "mean_basin_volumes_Å3": {"Cu": 17.8, "Al": 8.1}}, "ground_state": {"method": "r²SCAN", "program": "our DFT code", "energy_above_hull_meV_per_atom": 69, "magnetic_order": "none"}, "notes_on_the_results": {"notes": ["The remaining notes are on the crystal's structure and ground state.", "The crystal's relaxation moved far from the starting structure.", "The crystal lies 69 meV per atom above another structure of this formula, a measured one (COD 9017528) in space group C2/m."]}, "run_times": {"this_property": ["Our DFT code, r²SCAN single point with Bader charges (2 atoms, 7,680 k-points): 8 s on 4 vCPUs (AMD EPYC)."]}}